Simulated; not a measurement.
{"material": "amorphous SiO₂/largely crystalline HfO₂ with an oxide layer of Ca, at 3.6×10¹⁴ cations/cm²", "family": "thinner and thicker dipole layers between amorphous silica and largely crystalline hafnia", "design": {"dopant": "Ca", "codopant": null, "share": 50, "cations": 4}, "added_cations_1e14_per_cm2": {"Ca": 3.63}, "method": "Learned potentials made this structure. NEP89 quenched the two films, and PET-MAD relaxed them, and then, with every mass set to 25 u, melted the middle of the stack at 5000 K, held it at 3200 K for 4.5 ps, cooled it to 1400 K in 9 ps and then to 100 K, and relaxed it. r²SCAN at 500 eV (PAW, Γ point, dipole correction) then relaxed it for up to 12 steps, towards 0.12 eV/Å. Atoms tagged 0 stayed where the potentials put them, and those tagged 2 moved as one body. The undoped stacks' and crystalline oxides' values were calculated beforehand in the DFT code, with the same PAW files. A threshold shift is the vacuum step of a blank, which is the same stack with a layer of HfO₂, less this stack's. The blank's layer has as many cations as this one. What HSE06 adds to the blank is taken from a blank with eight. No cell was tested for whether bonds still join the silica to the hafnia.", "check_against_measurements": "At this dose the method failed its check. With La, Al and Y, mean shifts from the blank were 0.165 V off, where predicting no shift gives 0.166, though the three came out in the measured order. From the stack with no layer, which wasn't the check's zero, they were 0.05 V off. The measured values were interpolated or scaled from other doses, and the other elements and quantities are unchecked at this one. No measured shift was compared for Ca.", "limits": "There is no silicon channel, gate metal or fixed charge, and the layer was put at the interface by hand. The potentials have no explicit long-range electrostatics. PET-MAD's energies favour large dipoles more than r²SCAN's do, so it probably exaggerates differences between layers. The slab's free faces can set its gap. The melt's height is fixed by an assumed volume for each oxide, which the added thickness mostly repeats.", "note": "This is one small glass. Its step scatters from glass to glass by 0.6 to 1.2 V, depending on the layer, so only the mean of many is a prediction. A state's shares are as the DFT code divides it among the atoms, and another division would give other shares.", "zero_of_the_shifts": "The blank only adds HfO₂ to HfO₂, which should shift nothing, yet its vacuum step lies 0.21 ± 0.05 V from that of the stack with no layer, for an unknown cause. So the zero of these shifts is unsure by about that much, and those from the blank were mostly more negative than the measured ones.", "threshold_shift_of_all_cells_V": {"mean": -0.455, "standard_error": 0.08, "cells": 128, "mean_from_the_stack_with_no_layer": -0.241}, "r2SCAN": {"vacuum_step_hafnia_less_silica_eV": -0.773, "slab_gap_eV": 4.274, "highest_filled_state_shares": {"Si": 0.04, "O": 0.94, "Hf": 0.01, "Ca": 0.01}, "lowest_empty_state_shares": {"Si": 0.03, "O": 0.51, "Hf": 0.32, "Ca": 0.15}, "threshold_shift_V": -0.573, "largest_force_left_eV_per_angstrom": 0.107, "dopants": {"Ca": {"effective_coordination_number": 4.99, "oxygen_bond_angstrom": 2.397, "share_of_its_oxygens_on_Si": 0.59, "share_of_its_oxygens_on_Hf": 0.53}}, "Si_O_Si_bridges": 44, "oxygens_on_one_Si": 8, "O_O_bonds": 0}, "structure_from_the_learned_potentials": {"cell_angstrom": [10.5, 10.5, 28.0], "elements": "Si O Si O O Si Si O Si O O O O Si O Si O O O O Si O Si O O Si Si Si O O O O Si O O Si O O O Si O O O Si O Si O O O O O O O Si Si O O O O O O O Si Si Si O Si O O Si O O Hf Hf Hf Hf Hf O O O Hf Hf O Hf Hf O O O O O O Hf O O O O O O Hf Hf O Hf O O O O O O Hf O O O Hf O Hf O Hf Hf O O O O O Hf O Hf O O O O O Hf Hf O Hf Hf O O O O O O O O O Ca O O Ca Ca Ca O", "tags": "11110010100100000000010111100001010100101010001010110011000111111111001122212222211122112112121211111212111212122212112122121212122112212111212211111111", "positions_angstrom": [[6.985, 4.752, 9.304], [4.632, 2.598, 12.119], [1.32, 0.482, 13.265], [1.131, 9.366, 13.014], [0.617, 8.298, 5.963], [5.634, 7.336, 8.643], [5.113, 4.138, 11.63], [6.863, 6.361, 9.093], [0.436, 8.051, 12.213], [8.092, 10.269, 8.039], [0.619, 5.64, 6.098], [5.08, 8.183, 9.883], [3.835, 1.949, 5.472], [0.667, 4.243, 6.929], [4.625, 6.351, 7.817], [8.202, 0.136, 6.444], [4.425, 3.103, 7.714], [7.179, 9.641, 5.633], [0.771, 4.534, 8.527], [8.822, 2.155, 8.673], [4.677, 1.736, 8.552], [5.601, 4.22, 10.05], [8.435, 2.931, 7.306], [2.675, 9.418, 9.855], [9.415, 4.596, 12.732], [2.878, 6.418, 11.669], [3.829, 1.337, 11.443], [1.352, 7.004, 6.559], [7.817, 1.752, 6.322], [5.42, 7.312, 5.471], [9.778, 3.491, 6.606], [0.384, 8.472, 10.605], [3.579, 0.453, 6.115], [10.182, 2.956, 10.876], [2.006, 3.444, 6.496], [3.974, 8.98, 10.743], [9.753, 10.49, 5.964], [1.272, 7.04, 8.192], [3.628, 7.851, 11.841], [5.799, 8.831, 6.037], [4.556, 10.355, 11.415], [2.869, 7.014, 6.01], [2.448, 1.128, 12.258], [7.788, 0.97, 9.087], [6.238, 1.427, 8.876], [0.658, 9.84, 6.46], [8.146, 4.49, 10.368], [2.009, 0.063, 5.906], [10.403, 5.711, 10.488], [0.725, 9.852, 8.069], [8.428, 0.802, 10.634], [9.646, 7.676, 13.079], [3.978, 0.544, 7.693], [3.627, 3.347, 6.318], [3.932, 6.328, 15.135], [0.561, 0.54, 10.301], [5.976, 8.555, 7.63], [4.214, 4.76, 5.719], [7.401, 4.099, 7.829], [5.36, 6.237, 14.461], [1.493, 6.768, 12.483], [3.761, 1.808, 9.893], [9.567, 4.449, 11.149], [1.065, 5.892, 9.358], [9.94, 1.377, 11.101], [3.833, 5.14, 12.005], [1.077, 9.648, 9.656], [3.238, 4.818, 15.094], [4.566, 9.791, 5.555], [4.319, 6.324, 6.215], [10.334, 1.178, 12.743], [2.458, 6.073, 10.141], [6.864, 4.455, 20.997], [9.451, 2.702, 22.096], [4.201, 9.704, 22.088], [2.603, 4.379, 17.038], [9.453, 9.702, 22.093], [8.304, 0.956, 22.521], [5.455, 6.203, 20.512], [2.733, 6.204, 20.708], [1.617, 4.455, 21.0], [5.357, 6.202, 18.431], [4.103, 6.369, 16.818], [10.474, 2.722, 18.314], [9.45, 6.201, 22.095], [5.495, 4.458, 22.472], [6.843, 6.206, 17.022], [1.326, 4.42, 18.834], [0.244, 7.957, 22.462], [4.117, 7.992, 18.672], [9.061, 2.48, 16.683], [1.617, 7.956, 20.992], [1.209, 9.4, 16.741], [8.303, 4.455, 22.524], [3.741, 9.779, 16.795], [0.244, 4.45, 22.47], [9.399, 6.78, 16.543], [1.332, 0.939, 18.552], [2.719, 8.016, 17.191], [2.497, 0.929, 16.793], [4.012, 0.971, 18.584], [6.866, 7.95, 20.994], [1.467, 6.199, 16.91], [2.73, 2.707, 20.712], [6.569, 0.977, 18.884], [6.493, 2.626, 16.856], [6.568, 4.404, 18.838], [0.206, 2.697, 20.514], [5.098, 2.654, 18.373], [7.985, 6.201, 20.702], [6.612, 7.937, 18.892], [5.451, 2.713, 20.512], [6.867, 0.955, 20.994], [2.73, 9.706, 20.7], [10.494, 9.687, 18.359], [5.493, 0.956, 22.46], [7.87, 0.89, 17.335], [5.131, 9.766, 18.39], [8.304, 7.948, 22.521], [1.22, 2.879, 16.727], [7.98, 2.707, 20.707], [3.054, 7.959, 22.519], [9.312, 0.96, 18.727], [4.201, 2.706, 22.098], [1.363, 7.959, 18.848], [1.615, 0.955, 20.994], [9.312, 7.983, 18.769], [3.054, 0.953, 22.519], [9.362, 4.519, 18.266], [0.203, 9.706, 20.508], [5.495, 7.955, 22.465], [7.93, 8.013, 17.311], [7.763, 4.308, 17.038], [3.053, 4.458, 22.529], [4.202, 6.206, 22.098], [0.017, 6.26, 18.323], [5.453, 9.701, 20.505], [6.589, 9.71, 16.957], [3.757, 2.577, 16.653], [4.068, 4.441, 18.456], [0.21, 6.2, 20.515], [6.298, 4.434, 12.63], [0.244, 0.95, 22.468], [7.977, 9.702, 20.711], [1.664, 0.879, 14.786], [9.664, 3.119, 14.425], [2.859, 7.552, 15.075], [7.817, 4.337, 15.071], [7.689, 5.965, 13.492], [0.475, 7.66, 15.054], [5.418, 3.839, 14.627], [9.059, 9.746, 16.832]]}, "structure_after_r2SCAN": {"cell_angstrom": [10.5, 10.5, 28.0], "elements": "Si O Si O O Si Si O Si O O O O Si O Si O O O O Si O Si O O Si Si Si O O O O Si O O Si O O O Si O O O Si O Si O O O O O O O Si Si O O O O O O O Si Si Si O Si O O Si O O Hf Hf Hf Hf Hf O O O Hf Hf O Hf Hf O O O O O O Hf O O O O O O Hf Hf O Hf O O O O O O Hf O O O Hf O Hf O Hf Hf O O O O O Hf O Hf O O O O O Hf Hf O Hf Hf O O O O O O O O O Ca O O Ca Ca Ca O", "tags": "11110010100100000000010111100001010100101010001010110011000111111111001122212222211122112112121211111212111212122212112122121212122112212111212211111111", "positions_angstrom": [[6.984, 4.75, 9.295], [4.648, 2.596, 12.099], [1.305, 0.493, 13.174], [1.116, 9.379, 12.916], [0.617, 8.298, 5.963], [5.634, 7.336, 8.643], [5.111, 4.135, 11.586], [6.863, 6.361, 9.093], [0.418, 8.058, 12.122], [8.092, 10.269, 8.039], [0.619, 5.64, 6.098], [5.079, 8.185, 9.879], [3.835, 1.949, 5.472], [0.667, 4.243, 6.929], [4.625, 6.351, 7.817], [8.202, 0.136, 6.444], [4.425, 3.103, 7.714], [7.179, 9.641, 5.633], [0.771, 4.534, 8.527], [8.822, 2.155, 8.673], [4.677, 1.736, 8.552], [5.596, 4.204, 10.006], [8.435, 2.931, 7.306], [2.678, 9.432, 9.87], [9.459, 4.639, 12.689], [2.875, 6.41, 11.64], [3.846, 1.335, 11.427], [1.352, 7.004, 6.559], [7.817, 1.752, 6.322], [5.42, 7.312, 5.471], [9.778, 3.491, 6.606], [0.37, 8.47, 10.526], [3.579, 0.453, 6.115], [10.184, 2.971, 10.832], [2.006, 3.444, 6.496], [3.977, 8.979, 10.75], [9.753, 10.49, 5.964], [1.272, 7.04, 8.192], [3.639, 7.833, 11.83], [5.799, 8.831, 6.037], [4.571, 10.351, 11.417], [2.869, 7.014, 6.01], [2.438, 1.131, 12.179], [7.788, 0.97, 9.087], [6.238, 1.427, 8.876], [0.658, 9.84, 6.46], [8.154, 4.492, 10.344], [2.009, 0.063, 5.906], [10.391, 5.738, 10.453], [0.725, 9.852, 8.069], [8.416, 0.807, 10.628], [9.622, 7.699, 12.968], [3.978, 0.544, 7.693], [3.627, 3.347, 6.318], [3.97, 6.431, 14.937], [0.546, 0.558, 10.262], [5.976, 8.555, 7.63], [4.214, 4.76, 5.719], [7.401, 4.099, 7.829], [5.402, 6.338, 14.277], [1.477, 6.781, 12.424], [3.765, 1.805, 9.883], [9.576, 4.465, 11.116], [1.064, 5.896, 9.344], [9.931, 1.395, 11.064], [3.821, 5.12, 11.949], [1.083, 9.666, 9.641], [3.268, 4.926, 14.892], [4.566, 9.791, 5.555], [4.319, 6.324, 6.215], [10.327, 1.186, 12.688], [2.462, 6.069, 10.113], [6.86, 4.546, 20.773], [9.448, 2.793, 21.872], [4.198, 9.795, 21.864], [2.601, 4.465, 16.819], [9.45, 9.792, 21.869], [8.301, 1.046, 22.297], [5.451, 6.294, 20.288], [2.73, 6.295, 20.484], [1.614, 4.546, 20.775], [5.363, 6.3, 18.216], [4.124, 6.473, 16.612], [10.481, 2.818, 18.113], [9.447, 6.292, 21.871], [5.492, 4.548, 22.248], [6.856, 6.296, 16.826], [1.341, 4.509, 18.608], [0.241, 8.048, 22.238], [4.125, 8.081, 18.467], [9.057, 2.589, 16.527], [1.614, 8.046, 20.768], [1.225, 9.488, 16.557], [8.3, 4.546, 22.299], [3.763, 9.862, 16.583], [0.241, 4.541, 22.245], [9.408, 6.861, 16.34], [1.332, 1.05, 18.344], [2.742, 8.109, 16.987], [2.526, 1.004, 16.626], [4.011, 1.06, 18.358], [6.863, 8.041, 20.769], [1.47, 6.288, 16.681], [2.727, 2.798, 20.488], [6.564, 1.069, 18.653], [6.481, 2.732, 16.626], [6.563, 4.482, 18.623], [0.203, 2.788, 20.289], [5.099, 2.748, 18.157], [7.982, 6.292, 20.478], [6.615, 8.047, 18.662], [5.448, 2.804, 20.288], [6.864, 1.046, 20.77], [2.727, 9.796, 20.476], [10.492, 9.78, 18.148], [5.49, 1.047, 22.236], [7.878, 0.978, 17.123], [5.152, 9.85, 18.164], [8.301, 8.039, 22.297], [1.19, 3.0, 16.483], [7.976, 2.797, 20.483], [3.051, 8.049, 22.295], [9.307, 1.044, 18.52], [4.198, 2.797, 21.874], [1.371, 8.039, 18.629], [1.612, 1.045, 20.77], [9.312, 8.072, 18.555], [3.05, 1.044, 22.295], [9.376, 4.625, 18.088], [0.2, 9.797, 20.284], [5.491, 8.046, 22.24], [7.94, 8.108, 17.094], [7.779, 4.405, 16.87], [3.05, 4.549, 22.305], [4.199, 6.296, 21.874], [0.028, 6.359, 18.111], [5.45, 9.791, 20.281], [6.598, 9.801, 16.727], [3.754, 2.677, 16.441], [4.074, 4.539, 18.227], [0.206, 6.291, 20.291], [6.313, 4.464, 12.544], [0.241, 1.041, 22.243], [7.974, 9.793, 20.487], [1.666, 0.923, 14.67], [9.787, 3.221, 14.385], [2.897, 7.654, 14.872], [7.859, 4.412, 14.92], [7.701, 6.037, 13.4], [0.502, 7.704, 14.897], [5.45, 3.875, 14.541], [9.072, 9.84, 16.623]]}, "run_times": ["melt and quench of 2 cells with the learned potential PET-MAD, 64 runs (152 atoms): 1,801 to 5,402 s each on 4 vCPUs (AMD EPYC, Intel Xeon).", "r²SCAN relaxation, 128 runs (152 atoms): 85 to 883 s each on 16 vCPUs (AMD EPYC, Intel Xeon).", "HSE06 single point, 4 runs (152 atoms): 352 to 643 s each on 16 vCPUs (AMD EPYC, Intel Xeon)."]}